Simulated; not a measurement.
{"formula": "C10H12CdN4O4", "space_group": "P-1", "property": "point defect", "of": {"defect": "F on O's site", "site": ["O", "2i", 0.133, 0.2934, 0.8931]}, "method": {"name": "r²SCAN+rVV10 supercell at one k-point, searched from several starting structures in PBEsol, corrected for its size, and set against HSE06's band edges", "program": "VASP 6.6.1, with our DFT code for the band edges and the permittivity, and pydefect 0.10.1 for the correction"}, "notes": ["Charges from +1 to −1 were calculated, in a supercell of 93 atoms whose images lie 9.7 Å apart. There, at one mean-value k-point, away from Γ, VASP relaxed twelve defect structures with PBEsol, and then, with r²SCAN+rVV10, the best at each charge that the defect held. A relaxation stops, often at its first step in the second functional, once it is predicted to gain under 4 meV more in the first or 8 meV in the second, and that gain is counted. One that runs out of steps may have up to 50 meV left. The size correction (after Kumagai and Oba) uses a static permittivity of 3.1 to 4.7 by axis. Of two sites it is on the one that is lowest at a charge of +1, by 0.04 eV in PBEsol. Its other charges were started only there, and on another site its levels may differ.", "The remaining notes are on the crystal's structure and ground state.", "The gap in r²SCAN+rVV10 is typically 20 to 30% too narrow, by our tests."], "caution": "Some of these results are doubtful; see the notes after them.", "structure": {"cell": {"a": 5.011, "b": 6.731, "c": 10.36, "alpha": 74.21, "beta": 84.81, "gamma": 68.72}, "sites": [["Cd", "1a", 0, 0, 0], ["C", "2i", 0.0427, 0.0159, 0.4304], ["C", "2i", 0.0324, 0.0615, 0.669], ["C", "2i", 0.2157, 0.133, 0.3636], ["C", "2i", 0.3647, 0.319, 0.9058], ["C", "2i", 0.456, 0.4723, 0.7907], ["O", "2i", 0.133, 0.2934, 0.8931], ["O", "2i", 0.4786, 0.7725, 0.9891], ["N", "2i", 0.0842, 0.0047, 0.2141], ["N", "2i", 0.2334, 0.1225, 0.2355], ["H", "2i", 0.1632, 0.1607, 0.6626], ["H", "2i", 0.3289, 0.6403, 0.7959], ["H", "2i", 0.3246, 0.2211, 0.3983], ["H", "2i", 0.3483, 0.1813, 0.1542], ["H", "2i", 0.3183, 0.5534, 0.2013], ["H", "2i", 0.5922, 0.5469, 0.3049]], "relaxed_in": "r²SCAN+rVV10", "starting_structure": "a measured one from the Crystallography Open Database"}, "values": {"host_band_gap_eV": 4.93, "stable_charges": [1, 0, -1], "transition_levels": [{"charges": "+1/0", "above_valence_band_eV": 3.08, "below_conduction_band_eV": 1.85}, {"charges": "0/-1", "above_valence_band_eV": 3.19, "below_conduction_band_eV": 1.75}], "formation_energy_with_fermi_level_at_valence_band_top_eV": {"+1": -0.04, "0": 3.05, "-1": 6.23}, "formation_energy_with_fermi_level_in_mid_gap_eV": 2.43, "growth_for_these_energies": {"chemical_potentials_from_elements_at_0_K_eV": {"F": -3.98, "O": -2.56}, "in_equilibrium_with": ["the phases into which the crystal would decompose, in its place", "elemental C", "solid CdO from the Materials Project", "solid NH₃ from the Materials Project", "solid NH₄CH₂O₂N from the Materials Project", "solid Cd(OH)₂ from the Materials Project", "solid Cd(NH₃)₂F₂ (structure by analogy)"]}, "unpaired_electrons": {"+1": 0, "0": 1, "-1": 0}, "capture_of_a_carrier": {"charge_before": 0, "captures": "hole", "zero_phonon_line_eV": 3.08, "relaxation_energy_eV": 2.39, "mean_phonon_energy_meV": null, "huang_rhys_factor": null, "classical_barrier_to_nonradiative_capture_eV": null, "emission_peak_if_radiative_eV": null, "emission_width_at_300_K_eV": null}}, "ground_state": {"method": "r²SCAN+rVV10", "program": "our DFT code", "energy_above_hull_meV_per_atom": 179, "magnetic_order": "none"}, "notes_on_the_results": {"notes": ["Aligned by the mean electrostatic potential, HSE06's valence-band top lies 0.38 eV below r²SCAN+rVV10's, and its conduction-band bottom 0.42 eV above r²SCAN+rVV10's, whose gap is 4.13 eV with the supercell's settings. Unless it is said below, a deep level stays put while those edges move, so its depth changes by that edge's shift.", "At a charge of +1, it has 1 C at 1.38 Å, where O had 1 C at 1.26 Å, and lies 0.4 Å off the site, and 3 H atoms have moved 1.6 to 1.8 Å off their sites. At a charge of 0, with one unpaired electron and 67% of the atoms' spin on one C and one O, it has 1 C at 1.44 Å, where O had 1 C at 1.26 Å, and lies 1.4 Å off the site, and one H atom has moved 2.0 Å off its site. At a charge of −1, it has 1 C at 1.47 Å, where O had 1 C at 1.26 Å, and lies 1.6 Å off the site, and one H atom has moved 2.2 Å off its site.", "By these energies the crystal can't form from H₂, N₂ and O₂ at 1000 K and 1 bar (−0.71 eV for H, −1.03 eV for N and −1.10 eV for O), so, of the growths that its competing phases allow, the one that needs the least of those gases is taken, whether or not it is the best. These energies put the crystal 179 meV per atom above its competing phases of other formulas, so it is taken as level with them, which narrows the chemical potentials' range or fixes them.", "At a charge of 0 the defect can capture a hole from the valence-band top, which frees 3.08 eV. The atoms then rearrange, by 9.3 amu^½ Å in mass-weighted distance, and give 2.39 eV to phonons, so the emission peaks at 0.69 eV. Of that relaxation, 0.27 eV is the correction for the cell's size, mostly for the ions' polarisation beyond it. The motion and its forces are only those within the cell. An atom moves by 1.5 Å or more, so that distance is too long if a like site lies nearer. By the forces that set off that motion, the phonons' mean energy is 83 meV, and so the Huang–Rhys factor is 29. That makes the band 1.05 eV wide at half its height in the cold, and 1.09 eV at 300 K. The two states' parabolas cross 0.05 eV up, which is the classical barrier to capture without light. Any error in HSE06's gap passes into these energies. One pair of parabolas doesn't describe so long a move, so the phonons' energy, the Huang–Rhys factor and the barrier can't be trusted. By these energies so much of what the capture frees goes to phonons that it would hardly give light, so its peak and width are only for information. The hole is taken from its band's edge, though by this method it first traps itself in this crystal, by 0.65 eV, which would lower the zero-phonon line by as much. In our tests in GaN, this method's emission peaks were 0.15 to 0.9 eV too low.", "At a charge of −1 at least one starting structure didn't settle, or rearranged the whole cell, and is left out.", "With the Fermi level less than 0.04 eV above the valence-band top its energy is below zero, so it would form until it had pushed the Fermi level back. No growth is in equilibrium with so unstable a crystal. Its own atoms' chemical potentials are on average 0.18 eV higher than those that are used, and one element's may be many times that, which would shift the formation energies, but not the levels.", "The charge 0 is stable by only 0.05 eV, which is within this method's error, so it may not be stable at all. Only the nearest neighbours are listed, so longer bonds may be left out. HSE06 often makes so wide a gap too narrow, by a few tenths of an eV or, in the widest, by over 2 eV, so levels may lie further from one edge or both than is given, and one just inside the true gap may be missed. The edges' error also passes into the formation energies of charged states, and of those with a shallow or localised carrier.", "The remaining notes are on the crystal's structure and ground state.", "Its volume ends 7% smaller and its cell's b ends 7% shorter than in the measured structure from which it began. The calculation leaves out thermal and zero-point expansion."], "on_the_method": {"known_error": "Twenty donors' levels were 0.15 eV from measured ones on average, but the seven deeper than 0.1 eV were 0.4 off and the worst 1.4; formation energies were 0.5 eV off for Schottky and Frenkel pairs, nearly all in halides, and a like calculation of neutral oxygen vacancies was 0.8 eV off."}}, "run_times": {"this_property": ["Our DFT code, r²SCAN single point (31 atoms, 30 k-points): 12 s on 4 vCPUs (AMD EPYC).", "Our DFT code, r²SCAN single point (31 atoms, 144 k-points): 13 s on 16 vCPUs (AMD EPYC).", "Our DFT code, r²SCAN single point with band energies, 2 runs (31 atoms, 30 k-points): 7 s (bands at 29 k-points) and 16 s (bands at 129 k-points) on 16 vCPUs (AMD EPYC).", "Our DFT code, HSE06 single point with band energies (31 atoms, 24 k-points, bands at 1 k-point): 2.2 min on 16 vCPUs (Intel Xeon).", "Our DFT code, r²SCAN single point with band energies (31 atoms, 72 k-points, bands at 4 k-points): 10 s on 16 vCPUs (Intel Xeon).", "Our DFT code, r²SCAN DFPT Γ-point phonons, permittivity and Born charges with their ground state (31 atoms, 30 k-points, further k-points of its own for the field's response): 81 s on 16 vCPUs (Intel Xeon).", "pydefect, finite-size charge corrections, 17 runs: 2 to 3 s each on 4 vCPUs (AMD EPYC), summing to 38 s.", "Its runs, timed or not, include those on the perfect crystal, and any on an element, but not those behind its hull of competing phases."]}}